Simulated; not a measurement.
{"formula": "MgAl2S4", "space_group": "Fd-3m", "property": "band gap under pressure", "method": {"name": "r²SCAN, from cells of slightly less and more volume with the shape and atoms relaxed, at 0 K", "program": "dft", "known_error": "In our tests of r²SCAN on nine mostly stiff crystals without moments, the gap's dE/d ln V was on average 1.0 eV from the measured one and its dE/dP 7 meV per GPa, though a soft crystal's error per GPa can be many times that."}, "notes": ["The remaining notes are on the crystal's structure and ground state.", "The gap in r²SCAN is typically 20 to 30% too narrow, by our tests."], "caution": "Some of these results are doubtful; see the notes after them.", "values": {"gap_slope_with_pressure_meV_per_GPa": 2.2, "gap_slope_with_log_volume_eV": -0.19, "least_direct_gap_slope_with_log_volume_eV": -0.12, "hydrostatic_bulk_modulus_GPa": 87.5}, "structure": {"origin_choice": 2, "cell": {"a": 10.183}, "sites": [["Mg", "8a", 0.125, 0.125, 0.125], ["Al", "16d", 0.5, 0.5, 0.5], ["S", "32e", 0.2619, 0.2619, 0.2619]], "relaxed_in": "r²SCAN", "starting_structure": "a calculated one from the Alexandria database"}, "ground_state": {"method": "r²SCAN", "program": "dft", "energy_above_hull_meV_per_atom": 19, "band_gap_eV": 3.0, "magnetic_order": "none"}, "notes_on_the_results": {"notes": ["With 2% less and more volume (steps of 0.02 in ln V), and the shape and atoms relaxed, the pressure changes by +1.82 and −1.68 GPa, which is a bulk modulus of 87.5 GPa.", "The r²SCAN gap changes by +3 meV when squeezed and by −5 meV when stretched, so dE/d ln V is −0.19 eV and dE/dP is 2.2 meV per GPa.", "The least direct gap changes by +1 meV when squeezed and by −3 meV when stretched, so its dE/d ln V is −0.12 eV and its dE/dP is 1.4 meV per GPa. The two sides differ, so that slope is rough.", "A slope of under 1 eV in the volume is within the method's error, so even its sign is unsure.", "The remaining notes are on the crystal's structure and ground state.", "The crystal lies 19 meV per atom above another structure of this formula, a measured one (COD 1536643) in space group Pnma."]}, "run_times": {"this_property": ["r²SCAN relaxation in a fixed cell, 3 runs (14 atoms, 5×5×5 k-mesh): from 10 s (1 step) to 15 s (3 steps) on 4 vCPUs (Intel Xeon), summing to 40 s.", "r²SCAN single point with band energies, 3 runs (14 atoms, 4×4×4 k-mesh, bands at 9 k-points): 9 to 15 s each on 4 vCPUs (Intel Xeon), summing to 33 s.", "Together these used 4.9 vCPU-minutes."]}}